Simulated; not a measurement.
{"formula": "Rb2NpSnSe4", "space_group": "P2/m", "property": "refractive index and optical absorption", "method": {"name": "r²SCAN+rVV10 by independent particles, moved to HSE06's gap, without excitons, local fields, phonons or spin–orbit coupling", "program": "dft", "known_error": "We have no test on magnets, and in our tests on 54 other crystals with direct gaps over 1.2 eV, it missed the refractive index measured below the gap by 3% on average."}, "notes": ["In a magnet one shift for all transitions is crude, and those within an ion's own shell, which colour many such crystals, are missing. With Np, spin–orbit coupling could lower the edge by anything from almost nothing to about 1.2 eV, and no value from this spectrum is corrected for that. If p, d or f levels of Np form a band edge, spin–orbit coupling mixes them, which can brighten a weak or forbidden transition, though not one that parity forbids, and can shrink the spread between polarisations. r²SCAN+rVV10 misplaces the f levels of Np, so the transitions from or to them are unreliable.", "Spin–orbit coupling, which is left out, splits a partly filled f shell, and may change the gap and this spectrum markedly.", "The onsets share the error of HSE06's gap. We have no test on such magnets, and in our tests on four magnetic dioxides of actinides HSE06 missed the measured gap by 0.3 eV on average.", "The remaining notes are on the crystal's structure and ground state.", "A partly filled 5f shell has several states in r²SCAN, and a calculation can end in one that is up to 0.1 eV per atom above the lowest, with another gap and another ranking of the magnetic orders.", "The ground state's moments on neptunium are the spins alone, without the orbital moments that spin–orbit coupling brings. The real moments on neptunium, and their order, may be quite different, or they may vanish.", "r²SCAN puts the filled 5f levels of neptunium too high and the empty ones too low, so the real gap may be much wider than r²SCAN's.", "r²SCAN+rVV10 can choose the wrong magnetic order, or give one to a crystal that really has none."], "caution": "Some of these results are doubtful; see the notes after them.", "values": {"refractive_index_at_long_wavelengths": 2.72, "electronic_permittivity": 7.39, "refractive_index_at_589_nm": 2.65, "refractive_index_at_589_nm_by_polarisation": {"along c": 2.57, "perpendicular to the bc plane": 2.66, "along b": 2.74}, "birefringence_at_long_wavelengths": 0.608, "birefringence_at_589_nm": 0.17, "abbe_number": null, "onset_of_direct_absorption_at_1_per_μm_eV": 1.06, "onset_above_band_gap_eV": 0.02, "onset_of_direct_absorption_at_10_per_μm_eV": 2.88, "direct_absorption_at_589_nm_per_μm": 6.5, "efficiency_of_an_ideal_solar_cell_0.5_μm_thick_by_direct_absorption_percent": 30.7}, "structure": {"cell": {"a": 7.55, "b": 4.288, "c": 8.127, "beta": 107.08}, "sites": [["Rb", "1a", 0, 0, 0], ["Rb", "1e", 0.5, 0.5, 0], ["Np", "1f", 0, 0.5, 0.5], ["Sn", "1g", 0.5, 0, 0.5], ["Se", "2m", 0.2209, 0, 0.6959], ["Se", "2n", 0.2488, 0.5, 0.3031]], "relaxed_in": "r²SCAN+rVV10", "starting_structure": "a calculated one from the Alexandria database"}, "ground_state": {"method": "r²SCAN+rVV10", "program": "dft", "energy_above_hull_meV_per_atom": 23, "magnetic_order": "antiferromagnetic"}, "notes_on_the_results": {"notes": ["Every transition is moved up by 0.40 eV, which makes the least direct gap 1.04 eV, as in HSE06. That is also its band gap.", "The transition across r²SCAN+rVV10's least direct gap is forbidden or nearly so: its Kane energy 2|p|²/m is under 0.01 eV. The first transition at that point whose mean Kane energy is 1 eV or more lies 2.23 eV higher.", "Some polarisation reaches 1 per μm at 1.06 eV, and at 2.30 eV all of them do, a spread of 1.25 eV. The first polarisation lies along b and the last nearly perpendicular to the ab plane, 90° apart.", "Up to 8 eV, the mean ε₂, smoothed by 0.1 eV, has peaks of 3.1 at 1.2 eV, 9.0 at 3.6 eV and 8.5 at 5.5 eV.", "Light of 589 nm lies above the direct gap, so the index there is the real part of a complex one, which we haven't tested and which can change fast with the wavelength. The mean index rises by 0.2330 from 656 to 486 nm, for an Abbe number of 7.0, which doesn't count, since the crystal absorbs at or near those wavelengths.", "Sunlight (AM1.5G) offers 46.2 mA/cm² above the band gap of 1.04 eV, of which a film 500 nm thick on a mirror, with no reflection at its front, absorbs 44.7. With only the radiative loss of a perfect absorber with that gap, a film's efficiency would be 30.7%."]}, "run_times": {"this_property": ["HSE06 single point with band energies (16 atoms, 18 k-points, bands at 7 k-points, spin-polarised): 23 min on 16 vCPUs (Intel Xeon).", "HSE06 single point with band energies (16 atoms, 18 k-points, bands at 7 k-points, spin-polarised): 21 min on 32 vCPUs (Intel Xeon).", "PBEsol+U single point, with its SCF unconverged (16 atoms, 6 k-points, spin-polarised): 1.8 min on 4 vCPUs (Intel Xeon).", "PBEsol+U single point, 2 runs (16 atoms, 6 k-points, spin-polarised): 21 s to 5.2 min each on 4 vCPUs (Intel Xeon).", "PBEsol+U search for the lowest filling of the orbitals (16 atoms, 6 k-points, spin-polarised, light settings): 3.9 min on 4 vCPUs (Intel Xeon).", "r²SCAN+rVV10 single point with independent-particle optics, 2 runs (16 atoms, 72 k-points, spin-polarised): 2.1 min (1 k-point for the optics, 50 empty bands) and 26 min (112 empty bands, k·p interpolation between the k-points) on 16 vCPUs (Intel Xeon).", "Together these used 26 vCPU-hours."]}}